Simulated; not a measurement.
{"material": "amorphous Ho₂Si₂O₇ on Si", "family": "amorphous insulators on silicon, germanium and other cubic channels", "design": {"channel": "Si", "host": "Si", "guest": "Ho", "share": 0.5, "nitrogen": 0}, "what": "one periodic stack of amorphous Ho₂Si₂O₇ and Si(001), with two interfaces", "formula": "Ho22O93Si110", "method": "A stack is periodic, with two abrupt interfaces on Si(001), and has no native oxide, interlayer, hydrogen or fixed charge. The insulator has just enough extra anions to take the electrons of the faces' cut bonds. The insulator was melted and quenched between the faces by the learned potential PET-MAD, with every mass set to 25 u, under restraints that keep the channel whole, its back bonds free of anions, the anions apart and the film unpolarised. Then r²SCAN relaxed it for up to about eight steps at one k-point, with the channel's inner planes held, and lined up the two sides by the potentials at their atoms. The insulator's edges are medians over 6 cells of the glass alone, which PET-MAD quenched and r²SCAN relaxed. They are from PBE0 with 1/ε∞ of exact exchange, in one snapshot of PET-MAD's zero-point and 300 K vibrations. The channel's edges are HSE06's at r²SCAN's lattice, with the valence edge raised as spin–orbit coupling raises r²SCAN's. The code is our DFT code, but for the channel's lattice and spin–orbit shift and the glass's ε∞, which are VASP's.", "check_against_measurements": {"summary": "This method failed its check, against internal photoemission from one group on 12 channels and photoemission from seven groups on silicon. Between channels, a change in the insulator's conduction edge over the channel's valence edge was 0.68 eV off (root mean square), where 0.5 was allowed and predicting no change gives 0.70. A change of insulator was 0.69 eV off for electrons, against 0.64, and 0.87 for holes, against 0.92. Without silica, both were about twice as far off as predicting no change. Against internal photoemission, the conduction edges of insulators other than silica lay 0.5 eV too low on silicon, on average, and 0.5 eV too high on germanium. Barriers for holes were 0.7 eV too high on average, and Al₂O₃'s and HfO₂'s on silicon 0.9 to 2.3 eV too high. Nine of the alloy channels weren't compared, SiGe among them. The channel's gap, which the barrier for electrons subtracts, is unchecked, as are the density, the permittivity and the bonds.", "properties": {}}, "known_limit": "Where our DFT code holds a lanthanide's 4f shell in the core, it uses pslibrary's PAW files with an added f projector. That projector was set by agreement with VASP, so a repeat in VASP isn't wholly independent.", "caveats": ["The potential feels no long-range field, and it sets where the ions near the interface end up, and so the interface's dipole. Melting eight pairs again in r²SCAN moved their mean barriers by up to 0.7 eV, and the standard errors leave that out.", "A stack has a gap if r²SCAN gives it over 0.3 eV at its one k-point. The others are averaged in, and the mean is unsound if they are the majority.", "The learned potential treated Ho as Y. DFT has Ho with its 4f shell in the core, so the edges leave out any 4f levels.", "By our own rule, a cell is partly crystallised if its cations' strongest Bragg peak is over half a perfect crystal's. Glassy ones have 0.15 to 0.4 of it, and some lie between.", "The hybrid's gaps of these glasses can miss those of real films by about 2 eV either way. Silica's is 9.9 eV against a measured 8.9 (Afanas'ev and Stesmans, 2000)."], "against_photoemission": "This very pair wasn't compared. In the check's Si₀.₆Hf₀.₄O₂ on Si, the insulator's conduction edge over the channel's valence edge is 0.28 eV above one group's measured value, and the barrier for holes is 1.22 eV above one group's measured value. In the check's SiO₂ on Si, the insulator's conduction edge over the channel's valence edge is 0.11 eV below the median of 3 series of measurements (whose values span 0.2 eV), and the barrier for holes is 1.13 eV above the median of 5 series of measurements (whose values span 0.5 eV). This design may miss by another amount.", "this_stack": {"electron_barrier_ev": 2.344, "hole_barrier_ev": 3.84, "r2scan_gap_at_one_k_point_ev": 1.142}, "mean_of_all_stacks": {"electron_barrier_ev": 2.072, "hole_barrier_ev": 4.111, "percent_with_a_gap": 100.0}, "partly_crystallised": false, "strongest_bragg_peak_of_the_cations": 0.205, "mean_atom_of_the_channel_faces": {"bonds_to_insulator_anions": 1.938, "bonds_to_insulator_cations": 0.0, "bonds_along_the_face": 0.125, "share_with_under_four_bonds": 0.0}, "largest_force_left_ev_angstrom": 1.468, "quench_ps": 13.8, "structure_from_learned_potential": {"lattice_angstrom": [[10.88, 0.0, 0.0], [0.0, 10.88, 0.0], [0.0, 0.0, 31.991]], "sites_fractional": [["Si", 0.0195, 0.0079, 0.4221], ["Si", 0.2261, 0.2165, 0.435], ["Si", 0.9715, 0.4623, 0.4304], ["Si", 0.2788, 0.758, 0.4196], ["Si", 0.4828, 0.9645, 0.4254], ["Si", 0.7617, 0.2629, 0.4265], ["Si", 0.5039, 0.5125, 0.4236], ["Si", 0.7135, 0.7199, 0.4323], ["Si", 0.125, 0.3651, 0.3887], ["Si", 0.3745, 0.1217, 0.3885], ["Si", 0.1278, 0.8672, 0.3812], ["Si", 0.3796, 0.6204, 0.3768], ["Si", 0.6223, 0.3719, 0.3841], ["Si", 0.8728, 0.1218, 0.384], ["Si", 0.6269, 0.8643, 0.3833], ["Si", 0.8701, 0.6185, 0.3891], ["Si", 0.0, 0.2488, 0.3417], ["Si", 0.2517, 0.0014, 0.3412], ["Si", 0.9944, 0.7429, 0.3421], ["Si", 0.243, 0.4932, 0.3414], ["Si", 0.4966, 0.2455, 0.3425], ["Si", 0.7482, 0.997, 0.3414], ["Si", 0.5024, 0.7502, 0.3378], ["Si", 0.7483, 0.4989, 0.3417], ["Si", 0.125, 0.125, 0.2976], ["Si", 0.375, 0.375, 0.2976], ["Si", 0.125, 0.625, 0.2976], ["Si", 0.375, 0.875, 0.2976], ["Si", 0.625, 0.125, 0.2976], ["Si", 0.875, 0.375, 0.2976], ["Si", 0.625, 0.625, 0.2976], ["Si", 0.875, 0.875, 0.2976], ["Si", 0.0, 0.0, 0.2551], ["Si", 0.25, 0.25, 0.2551], ["Si", 0.0, 0.5, 0.2551], ["Si", 0.25, 0.75, 0.2551], ["Si", 0.5, 0.0, 0.2551], ["Si", 0.75, 0.25, 0.2551], ["Si", 0.5, 0.5, 0.2551], ["Si", 0.75, 0.75, 0.2551], ["Si", 0.125, 0.375, 0.2126], ["Si", 0.375, 0.125, 0.2126], ["Si", 0.125, 0.875, 0.2126], ["Si", 0.375, 0.625, 0.2126], ["Si", 0.625, 0.375, 0.2126], ["Si", 0.875, 0.125, 0.2126], ["Si", 0.625, 0.875, 0.2126], ["Si", 0.875, 0.625, 0.2126], ["Si", 0.0, 0.25, 0.17], ["Si", 0.25, 0.0, 0.17], ["Si", 0.0, 0.75, 0.17], ["Si", 0.25, 0.5, 0.17], ["Si", 0.5, 0.25, 0.17], ["Si", 0.75, 0.0, 0.17], ["Si", 0.5, 0.75, 0.17], ["Si", 0.75, 0.5, 0.17], ["Si", 0.125, 0.125, 0.1275], ["Si", 0.375, 0.375, 0.1275], ["Si", 0.125, 0.625, 0.1275], ["Si", 0.375, 0.875, 0.1275], ["Si", 0.625, 0.125, 0.1275], ["Si", 0.875, 0.375, 0.1275], ["Si", 0.625, 0.625, 0.1275], ["Si", 0.875, 0.875, 0.1275], ["Si", 0.0, 0.9999, 0.0841], ["Si", 0.2474, 0.2536, 0.0831], ["Si", 0.0006, 0.4975, 0.0846], ["Si", 0.2532, 0.7494, 0.0859], ["Si", 0.4966, 0.0055, 0.0877], ["Si", 0.7511, 0.2495, 0.0846], ["Si", 0.4975, 0.5007, 0.0832], ["Si", 0.7537, 0.7488, 0.084], ["Si", 0.1168, 0.3719, 0.0387], ["Si", 0.3811, 0.1311, 0.0431], ["Si", 0.1348, 0.8768, 0.0432], ["Si", 0.3702, 0.6271, 0.0402], ["Si", 0.6246, 0.375, 0.0417], ["Si", 0.8814, 0.1304, 0.0421], ["Si", 0.6234, 0.8837, 0.0477], ["Si", 0.8876, 0.6286, 0.0408], ["Si", 0.981, 0.2814, 0.9825], ["Si", 0.2761, 0.9923, 0.9998], ["Si", 0.0567, 0.7167, 0.0004], ["Si", 0.2082, 0.5365, 0.9995], ["Si", 0.5252, 0.2265, 0.9974], ["Si", 0.7339, 0.0182, 0.0028], ["Si", 0.4803, 0.785, 0.0043], ["Si", 0.7722, 0.4837, 0.0026], ["O", 0.979, 0.3378, 0.8427], ["O", 0.9677, 0.9367, 0.4653], ["O", 0.6804, 0.3586, 0.9114], ["O", 0.5729, 0.7478, 0.9687], ["Si", 0.2639, 0.0596, 0.6455], ["Ho", 0.8781, 0.29, 0.8945], ["Ho", 0.1306, 0.2952, 0.802], ["Ho", 0.0378, 0.7228, 0.4863], ["O", 0.3874, 0.4852, 0.707], ["O", 0.281, 0.8216, 0.5948], ["O", 0.5536, 0.587, 0.5373], ["Si", 0.503, 0.6502, 0.8624], ["Si", 0.4014, 0.828, 0.6243], ["O", 0.3135, 0.1222, 0.6021], ["O", 0.8338, 0.9509, 0.8229], ["O", 0.0157, 0.5142, 0.4764], ["Si", 0.8121, 0.9024, 0.7196], ["Ho", 0.4239, 0.4901, 0.636], ["O", 0.2196, 0.6796, 0.4576], ["O", 0.5296, 0.3212, 0.8393], ["O", 0.6172, 0.962, 0.8682], ["O", 0.6872, 0.9845, 0.7233], ["O", 0.6128, 0.2158, 0.7266], ["O", 0.7805, 0.9432, 0.962], ["O", 0.4186, 0.5311, 0.8523], ["Si", 0.6323, 0.2556, 0.6766], ["O", 0.9473, 0.1625, 0.9527], ["O", 0.4685, 0.2612, 0.9535], ["O", 0.2723, 0.1439, 0.6868], ["O", 0.0219, 0.7888, 0.8312], ["Ho", 0.9805, 0.9629, 0.9308], ["O", 0.2545, 0.2433, 0.4834], ["O", 0.8119, 0.7959, 0.7537], ["O", 0.6133, 0.5577, 0.6149], ["O", 0.3681, 0.0744, 0.8871], ["O", 0.747, 0.7709, 0.5796], ["O", 0.1179, 0.0259, 0.6448], ["O", 0.1196, 0.1079, 0.4383], ["O", 0.8525, 0.5015, 0.8932], ["Si", 0.6182, 0.4858, 0.5692], ["O", 0.9429, 0.8747, 0.5395], ["O", 0.9251, 0.4718, 0.7094], ["Ho", 0.598, 0.7866, 0.5315], ["O", 0.0744, 0.6505, 0.6697], ["O", 0.5472, 0.7256, 0.8215], ["O", 0.1318, 0.1098, 0.7755], ["O", 0.6548, 0.1483, 0.6438], ["Si", 0.171, 0.4029, 0.9178], ["O", 0.6314, 0.1206, 0.987], ["O", 0.5212, 0.3748, 0.5803], ["O", 0.64, 0.0796, 0.7977], ["O", 0.2175, 0.4241, 0.6448], ["O", 0.691, 0.2006, 0.4663], ["Si", 0.9143, 0.9962, 0.5104], ["O", 0.0341, 0.7907, 0.9578], ["O", 0.5104, 0.7056, 0.7346], ["O", 0.4934, 0.3069, 0.6647], ["Ho", 0.5156, 0.1818, 0.5969], ["O", 0.8656, 0.3598, 0.4463], ["O", 0.9411, 0.9833, 0.7212], ["O", 0.377, 0.8858, 0.9877], ["O", 0.7066, 0.5931, 0.7008], ["O", 0.5303, 0.8579, 0.6011], ["Si", 0.7994, 0.4945, 0.6819], ["O", 0.0521, 0.5245, 0.5954], ["O", 0.9165, 0.6422, 0.5368], ["O", 0.3773, 0.8617, 0.4372], ["Si", 0.7157, 0.5018, 0.9122], ["Ho", 0.3473, 0.5782, 0.5127], ["Ho", 0.167, 0.5176, 0.7152], ["O", 0.3966, 0.7762, 0.5244], ["Ho", 0.4249, 0.9087, 0.8471], ["O", 0.2495, 0.4771, 0.9542], ["O", 0.7405, 0.7682, 0.4788], ["O", 0.7516, 0.436, 0.5552], ["Ho", 0.0354, 0.8618, 0.671], ["O", 0.1652, 0.8644, 0.722], ["O", 0.9472, 0.2758, 0.7558], ["Si", 0.6444, 0.0891, 0.4959], ["Si", 0.2647, 0.824, 0.5437], ["O", 0.4563, 0.0465, 0.745], ["O", 0.1722, 0.709, 0.5346], ["O", 0.1162, 0.0526, 0.8867], ["O", 0.5048, 0.5017, 0.7776], ["O", 0.4487, 0.76, 0.8913], ["O", 0.9723, 0.7502, 0.6082], ["O", 0.752, 0.149, 0.8686], ["O", 0.8605, 0.8451, 0.8926], ["Si", 0.4442, 0.4209, 0.8178], ["Ho", 0.9759, 0.5491, 0.8416], ["O", 0.1422, 0.4883, 0.8788], ["O", 0.7658, 0.0083, 0.5091], ["Si", 0.1767, 0.4336, 0.5963], ["Ho", 0.1055, 0.916, 0.7847], ["Ho", 0.5492, 0.2129, 0.893], ["O", 0.4288, 0.7047, 0.6513], ["O", 0.6074, 0.6146, 0.4386], ["Ho", 0.6605, 0.731, 0.6448], ["O", 0.296, 0.4959, 0.5743], ["Ho", 0.6927, 0.6499, 0.7744], ["Ho", 0.0695, 0.1591, 0.7149], ["O", 0.6263, 0.6047, 0.8902], ["O", 0.422, 0.4709, 0.4624], ["Si", 0.9931, 0.6151, 0.6301], ["O", 0.0425, 0.3642, 0.9427], ["O", 0.5744, 0.1236, 0.5374], ["O", 0.5541, 0.994, 0.4702], ["O", 0.7389, 0.3604, 0.6748], ["Si", 0.4242, 0.5867, 0.7434], ["O", 0.114, 0.3264, 0.5677], ["O", 0.8187, 0.8416, 0.6726], ["O", 0.2891, 0.6417, 0.7533], ["O", 0.0525, 0.4871, 0.7768], ["Si", 0.6, 0.078, 0.7486], ["Ho", 0.3755, 0.2695, 0.7258], ["Si", 0.9233, 0.4211, 0.7587], ["O", 0.2322, 0.2671, 0.9059], ["Ho", 0.6693, 0.8149, 0.9169], ["Si", 0.887, 0.7594, 0.5657], ["O", 0.8576, 0.5582, 0.6393], ["Ho", 0.1821, 0.1457, 0.5378], ["O", 0.2993, 0.8893, 0.797], ["O", 0.8565, 0.3654, 0.9885], ["O", 0.8073, 0.6925, 0.8324], ["Si", 0.2361, 0.1143, 0.9077], ["Si", 0.7185, 0.0351, 0.8385], ["O", 0.3571, 0.9388, 0.6576], ["O", 0.3299, 0.35, 0.796], ["Ho", 0.3612, 0.8566, 0.7329], ["O", 0.9854, 0.116, 0.5244], ["O", 0.2226, 0.0595, 0.9576], ["O", 0.182, 0.3248, 0.7301], ["O", 0.8147, 0.4841, 0.7845], ["O", 0.2165, 0.953, 0.5273], ["Ho", 0.9372, 0.4411, 0.538], ["O", 0.7229, 0.5514, 0.9605], ["Si", 0.8801, 0.8165, 0.8427]]}, "structure_after_r2scan": {"lattice_angstrom": [[10.88, 0.0, 0.0], [0.0, 10.88, 0.0], [0.0, 0.0, 31.991]], "sites_fractional": [["Si", 0.0182, 0.0122, 0.4205], ["Si", 0.2239, 0.2208, 0.4334], ["Si", 0.9691, 0.4695, 0.4295], ["Si", 0.2773, 0.763, 0.4188], ["Si", 0.4823, 0.9688, 0.4243], ["Si", 0.7608, 0.2682, 0.4249], ["Si", 0.502, 0.5181, 0.4233], ["Si", 0.7125, 0.725, 0.431], ["Si", 0.1238, 0.3702, 0.3889], ["Si", 0.3743, 0.1261, 0.3884], ["Si", 0.1263, 0.8707, 0.3806], ["Si", 0.3775, 0.6237, 0.3766], ["Si", 0.6197, 0.3759, 0.3839], ["Si", 0.8706, 0.1246, 0.3833], ["Si", 0.6261, 0.868, 0.3828], ["Si", 0.8687, 0.623, 0.3886], ["Si", 0.0008, 0.2507, 0.3415], ["Si", 0.2532, 0.0034, 0.3409], ["Si", 0.9948, 0.7441, 0.3416], ["Si", 0.2433, 0.4945, 0.341], ["Si", 0.4975, 0.2472, 0.3419], ["Si", 0.7482, 0.9979, 0.3407], ["Si", 0.5027, 0.7512, 0.3376], ["Si", 0.7479, 0.5003, 0.3414], ["Si", 0.125, 0.125, 0.2976], ["Si", 0.375, 0.375, 0.2976], ["Si", 0.125, 0.625, 0.2976], ["Si", 0.375, 0.875, 0.2976], ["Si", 0.625, 0.125, 0.2976], ["Si", 0.875, 0.375, 0.2976], ["Si", 0.625, 0.625, 0.2976], ["Si", 0.875, 0.875, 0.2976], ["Si", 0.0, 0.0, 0.2551], ["Si", 0.25, 0.25, 0.2551], ["Si", 0.0, 0.5, 0.2551], ["Si", 0.25, 0.75, 0.2551], ["Si", 0.5, 0.0, 0.2551], ["Si", 0.75, 0.25, 0.2551], ["Si", 0.5, 0.5, 0.2551], ["Si", 0.75, 0.75, 0.2551], ["Si", 0.125, 0.375, 0.2126], ["Si", 0.375, 0.125, 0.2126], ["Si", 0.125, 0.875, 0.2126], ["Si", 0.375, 0.625, 0.2126], ["Si", 0.625, 0.375, 0.2126], ["Si", 0.875, 0.125, 0.2126], ["Si", 0.625, 0.875, 0.2126], ["Si", 0.875, 0.625, 0.2126], ["Si", 0.0, 0.25, 0.17], ["Si", 0.25, 0.0, 0.17], ["Si", 0.0, 0.75, 0.17], ["Si", 0.25, 0.5, 0.17], ["Si", 0.5, 0.25, 0.17], ["Si", 0.75, 0.0, 0.17], ["Si", 0.5, 0.75, 0.17], ["Si", 0.75, 0.5, 0.17], ["Si", 0.125, 0.125, 0.1275], ["Si", 0.375, 0.375, 0.1275], ["Si", 0.125, 0.625, 0.1275], ["Si", 0.375, 0.875, 0.1275], ["Si", 0.625, 0.125, 0.1275], ["Si", 0.875, 0.375, 0.1275], ["Si", 0.625, 0.625, 0.1275], ["Si", 0.875, 0.875, 0.1275], ["Si", 0.0038, 0.9978, 0.0828], ["Si", 0.2482, 0.2521, 0.083], ["Si", 0.9969, 0.5014, 0.0854], ["Si", 0.2577, 0.7463, 0.084], ["Si", 0.498, 0.0027, 0.0867], ["Si", 0.7556, 0.2501, 0.0819], ["Si", 0.4973, 0.5007, 0.0818], ["Si", 0.7508, 0.7507, 0.0839], ["Si", 0.119, 0.3805, 0.0404], ["Si", 0.3795, 0.1278, 0.0424], ["Si", 0.1339, 0.8725, 0.042], ["Si", 0.3754, 0.6264, 0.0347], ["Si", 0.6229, 0.3712, 0.0401], ["Si", 0.8763, 0.1111, 0.0353], ["Si", 0.6168, 0.8754, 0.0447], ["Si", 0.8831, 0.6308, 0.0408], ["Si", 0.9892, 0.3045, 0.9865], ["Si", 0.2741, 0.9887, 0.0002], ["Si", 0.0518, 0.712, 0.0005], ["Si", 0.2031, 0.5394, 0.9984], ["Si", 0.5229, 0.2214, 0.9968], ["Si", 0.72, 0.0043, 0.9987], ["Si", 0.4821, 0.7871, 0.9965], ["Si", 0.7667, 0.4878, 0.0028], ["O", 0.9481, 0.3485, 0.8361], ["O", 0.9679, 0.9422, 0.4643], ["O", 0.6676, 0.3599, 0.9113], ["O", 0.5684, 0.7771, 0.9563], ["Si", 0.2594, 0.0712, 0.6445], ["Ho", 0.8599, 0.3021, 0.8894], ["Ho", 0.1194, 0.3117, 0.8007], ["Ho", 0.0394, 0.7321, 0.4855], ["O", 0.3787, 0.4981, 0.707], ["O", 0.2822, 0.8319, 0.5947], ["O", 0.5512, 0.6005, 0.5363], ["Si", 0.475, 0.6457, 0.8644], ["Si", 0.401, 0.84, 0.6247], ["O", 0.3106, 0.1361, 0.6016], ["O", 0.8313, 0.9686, 0.8206], ["O", 0.0091, 0.5253, 0.4756], ["Si", 0.807, 0.9125, 0.7202], ["Ho", 0.4189, 0.5066, 0.6364], ["O", 0.2196, 0.6864, 0.4576], ["O", 0.5193, 0.3192, 0.8384], ["O", 0.6158, 0.9544, 0.8645], ["O", 0.6882, 0.0044, 0.7201], ["O", 0.6098, 0.2326, 0.7251], ["O", 0.7848, 0.9426, 0.9577], ["O", 0.3994, 0.5232, 0.8515], ["Si", 0.6245, 0.2742, 0.6751], ["O", 0.9523, 0.1533, 0.9854], ["O", 0.4616, 0.2613, 0.9536], ["O", 0.2613, 0.1567, 0.6858], ["O", 0.0099, 0.7888, 0.821], ["Ho", 0.9894, 0.9572, 0.9374], ["O", 0.2511, 0.2477, 0.482], ["O", 0.7877, 0.8103, 0.7552], ["O", 0.607, 0.5719, 0.6141], ["O", 0.3602, 0.0686, 0.8877], ["O", 0.7468, 0.7831, 0.5783], ["O", 0.1155, 0.0305, 0.6426], ["O", 0.118, 0.1121, 0.4362], ["O", 0.8315, 0.509, 0.891], ["Si", 0.6142, 0.4995, 0.5686], ["O", 0.9434, 0.8877, 0.5389], ["O", 0.9118, 0.4928, 0.7095], ["Ho", 0.5978, 0.797, 0.5304], ["O", 0.0699, 0.6631, 0.6704], ["O", 0.5317, 0.7252, 0.8259], ["O", 0.1215, 0.1243, 0.7761], ["O", 0.6491, 0.1699, 0.6413], ["Si", 0.1599, 0.3922, 0.9146], ["O", 0.6274, 0.1155, 0.9826], ["O", 0.5162, 0.3887, 0.5791], ["O", 0.6345, 0.0894, 0.7954], ["O", 0.2141, 0.4376, 0.6447], ["O", 0.6865, 0.2093, 0.4647], ["Si", 0.9146, 0.0064, 0.5088], ["O", 0.0254, 0.7751, 0.9556], ["O", 0.4976, 0.717, 0.739], ["O", 0.4845, 0.3232, 0.6641], ["Ho", 0.5106, 0.1966, 0.5945], ["O", 0.865, 0.3646, 0.4445], ["O", 0.9408, 0.986, 0.7232], ["O", 0.3726, 0.8862, 0.9843], ["O", 0.691, 0.6111, 0.7009], ["O", 0.5305, 0.8654, 0.6012], ["Si", 0.7865, 0.5153, 0.6821], ["O", 0.0423, 0.534, 0.5972], ["O", 0.919, 0.6558, 0.5366], ["O", 0.3775, 0.8655, 0.4361], ["Si", 0.6962, 0.5043, 0.913], ["Ho", 0.3476, 0.5916, 0.5128], ["Ho", 0.1615, 0.5277, 0.7145], ["O", 0.3968, 0.7886, 0.5239], ["Ho", 0.4158, 0.9008, 0.8496], ["O", 0.2214, 0.4774, 0.951], ["O", 0.7348, 0.7744, 0.4779], ["O", 0.7492, 0.4525, 0.5549], ["Ho", 0.0334, 0.8734, 0.6716], ["O", 0.1681, 0.8816, 0.7208], ["O", 0.9375, 0.2923, 0.752], ["Si", 0.6427, 0.0976, 0.4947], ["Si", 0.2657, 0.8377, 0.5437], ["O", 0.4542, 0.0618, 0.7403], ["O", 0.1712, 0.7251, 0.5338], ["O", 0.102, 0.0612, 0.8902], ["O", 0.4947, 0.5065, 0.7779], ["O", 0.394, 0.7458, 0.8886], ["O", 0.9716, 0.7646, 0.6081], ["O", 0.7349, 0.1549, 0.8686], ["O", 0.8862, 0.8693, 0.8894], ["Si", 0.4342, 0.4189, 0.8166], ["Ho", 0.9556, 0.5578, 0.8392], ["O", 0.1222, 0.4658, 0.8736], ["O", 0.7663, 0.0189, 0.507], ["Si", 0.1727, 0.4494, 0.5963], ["Ho", 0.1098, 0.9282, 0.7828], ["Ho", 0.5353, 0.2148, 0.8934], ["O", 0.4268, 0.7188, 0.653], ["O", 0.608, 0.6183, 0.4369], ["Ho", 0.6609, 0.7442, 0.6427], ["O", 0.2911, 0.5166, 0.5752], ["Ho", 0.6755, 0.6647, 0.7767], ["Ho", 0.0627, 0.17, 0.7156], ["O", 0.6006, 0.602, 0.8918], ["O", 0.4211, 0.4825, 0.4632], ["Si", 0.9862, 0.6301, 0.631], ["O", 0.0321, 0.3282, 0.9368], ["O", 0.5736, 0.1325, 0.5365], ["O", 0.5529, 0.0009, 0.4692], ["O", 0.7287, 0.3813, 0.6729], ["Si", 0.4123, 0.5957, 0.7451], ["O", 0.1142, 0.3441, 0.5659], ["O", 0.8188, 0.8498, 0.6736], ["O", 0.2756, 0.6465, 0.7545], ["O", 0.0448, 0.4983, 0.776], ["Si", 0.5976, 0.0936, 0.746], ["Ho", 0.3668, 0.2803, 0.7239], ["Si", 0.914, 0.4372, 0.7578], ["O", 0.2377, 0.265, 0.9053], ["Ho", 0.6954, 0.8094, 0.9084], ["Si", 0.8879, 0.7733, 0.5652], ["O", 0.8467, 0.5827, 0.6401], ["Ho", 0.1791, 0.1593, 0.537], ["O", 0.3017, 0.9038, 0.7956], ["O", 0.8594, 0.3785, 0.9849], ["O", 0.7867, 0.7203, 0.8394], ["Si", 0.2305, 0.1127, 0.9089], ["Si", 0.7095, 0.0427, 0.8366], ["O", 0.3571, 0.9538, 0.6569], ["O", 0.3218, 0.3496, 0.7933], ["Ho", 0.3629, 0.8744, 0.7319], ["O", 0.9869, 0.1265, 0.5219], ["O", 0.2136, 0.0565, 0.9582], ["O", 0.1728, 0.335, 0.7296], ["O", 0.811, 0.5086, 0.7851], ["O", 0.2208, 0.9688, 0.528], ["Ho", 0.9345, 0.4577, 0.5378], ["O", 0.7115, 0.5551, 0.9607], ["Si", 0.8812, 0.8357, 0.8397]]}, "definitions": "The barrier for holes is the channel's valence edge less the insulator's, and that for electrons is the insulator's conduction edge less the channel's. By our own rule, the glass's valence edge passes over one filled level for every 20 anions, which in oxides usually puts it 0.2 to 0.7 eV under the highest, and with nitrogen can put it further. Its conduction edge passes over up to as many empty levels that are spread over fewer than ten atoms.", "run_times": ["r²SCAN and HSE06 on the channel's crystal in our DFT code (8 atoms): 26 s on 16 vCPUs (Intel Xeon).", "melt, quench and vibrations of the glass with PET-MAD, 6 runs (110 atoms): 1,459 to 1,512 s each on 4 vCPUs (AMD EPYC).", "r²SCAN relaxation of the glass in our DFT code, 6 runs (110 atoms): 157 to 407 s each on 16 vCPUs (AMD EPYC, Intel Xeon).", "levels of the glass in our DFT code, once with HSE06 and twice with dielectric-dependent PBE0, 6 runs (110 atoms): 217 to 561 s each on 16 vCPUs (AMD EPYC, Intel Xeon).", "melt and quench of the insulator on the channel with PET-MAD, 10 runs (225 atoms): 557 to 1,465 s each on 16 vCPUs (AMD EPYC, Intel Xeon).", "r²SCAN relaxation of the stack in our DFT code, 10 runs (225 atoms): 136 to 339 s each on 16 vCPUs (AMD EPYC, Intel Xeon)."]}